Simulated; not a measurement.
{"formula": "CaFeIn5", "space_group": "P4/mmm", "property": "electric field gradients and quadrupole couplings", "method": {"name": "r²SCAN", "program": "dft", "known_error": "In our tests on 74 crystals, none a known magnet or with a U, 83 quadrupole couplings lay typically 10% from the measured ones, but small ones can be far off, and in four salts with nearly degenerate d orbitals Fe's Mössbauer splittings were mostly 1.6 to 3 times too large."}, "notes": ["The gradients are for atoms at rest. Vzz is the tensor's principal value of largest size. A coupling is the size of eQVzz/h, for the isotope's tabulated quadrupole moment Q (Stone, IAEA, INDC(NDS)-0833, 2021). A site's number counts its element's sites in the structure's order.", "Spin–orbit coupling is left out, which can move the gradients at and beside In. In our tests it moved some heavy elements' by next to nothing, and Bi's in Bi₂Se₃ by over half.", "The gradients are those of the magnetic state, whose order, uneven filling of the orbitals or slight distortion can give a site a gradient or an asymmetry that the structure's symmetry forbids. Where it makes a site's atoms differ, the largest is given. An NQR line leaves out the hyperfine field of that order, which would split it.", "The remaining notes are on the crystal's structure and ground state.", "r²SCAN puts the magnetic metals Cr, Fe and Co too low in energy beside many of their compounds, so one that has been made can seem unstable, most of all where that element is among its competing phases.", "r²SCAN can give a metal moments that are too large, or that the real one lacks, and can choose the wrong order."], "caution": "Some of these results are doubtful; see the notes after them.", "values": {"sites": {"Ca": {"Vzz_1e21_V_per_m2": 0.07, "asymmetry": 0.0, "isotope": "43Ca", "quadrupole_coupling_size_MHz": 0.072, "highest_NQR_line_MHz": 0.016}, "Fe": {"Vzz_1e21_V_per_m2": 1.56, "asymmetry": 0.0}, "In1": {"Vzz_1e21_V_per_m2": 6.22, "asymmetry": 0.0, "Vzz_axis": "along c", "isotope": "115In", "quadrupole_coupling_size_MHz": 116, "highest_NQR_line_MHz": 19.3}, "In2": {"Vzz_1e21_V_per_m2": 15.0, "asymmetry": 0.48, "Vzz_axis": "at right angles to c", "isotope": "115In", "quadrupole_coupling_size_MHz": 281, "highest_NQR_line_MHz": 45.9}}}, "structure": {"cell": {"a": 4.658, "c": 7.592}, "sites": [["Ca", "1a", 0, 0, 0], ["Fe", "1b", 0, 0, 0.5], ["In", "1c", 0.5, 0.5, 0], ["In", "4i", 0, 0.5, 0.3035]], "relaxed_in": "r²SCAN", "starting_structure": "a calculated one from the Alexandria database"}, "ground_state": {"method": "r²SCAN", "program": "dft", "energy_above_hull_meV_per_atom": 60, "magnetic_order": "antiferromagnetic"}, "notes_on_the_results": {"notes": ["By Löwdin's projections, In1's p orbital along the axis of Vzz holds 0.61 electrons, and the two across it 0.72 each on average; In2's p orbital along the axis of Vzz holds 0.55 electrons, and the two across it 0.77 each on average. These counts move charge from anions to cations, so they compare only between sites with like neighbours, and to about 0.03 electron. In our tests such counts followed large changes of a gradient, but not always those of about 10%.", "At Ca and Fe, a coarser mesh of k-points may change the gradient by up to a quarter, or by 0.04 × 10²¹ V/m² where it is small."]}, "run_times": {"this_property": ["r²SCAN single point with electric field gradients, 2 runs (14 atoms, spin-polarised): 20 s (256 k-points) and 25 s (588 k-points) on 16 vCPUs (AMD EPYC).", "r²SCAN single point (14 atoms, 256 k-points, spin-polarised): 34 s on 16 vCPUs (Intel Xeon).", "Together these used 21 vCPU-minutes."]}}